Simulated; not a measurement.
{"formula": "W2MnB2", "space_group": "P4/mbm", "property": "optical response and colour of a metal", "method": {"name": "r²SCAN", "program": "dft", "known_error": "In our tests on 21 metals, its reflectance near 633 nm missed the measured one by 4 percentage points in the median, but by 19 to 28 in copper, TiN and AuAl₂, and in an earlier test by 38 in VN."}, "notes": ["The spectrum is that of independent particles, without local fields or spin–orbit coupling. The free electrons' damping isn't calculated, but taken as 0.1 eV. The transitions between bands are smeared by 0.1 eV, and their lifetimes, which would smooth peaks and dips, are left out.", "A reflectance is a flat surface's at normal incidence, and the colour is that of its mirror reflection in daylight. They and ε are means over polarisations. The film is free-standing and has that mean ε, and the sunlight is AM1.5G. The sphere is far smaller than the wavelength, and a value for a range is a mean over photon energy.", "These are the figures of the magnetic order that is given, and can change much with that order. The plasma energy and colour can be far off if the moments are false.", "The lowest plasmon is taken as the first energy at which ε₁ rises through zero with an ε₂ under 2, or under 5 if that zero is sharp.", "The remaining notes are on the crystal's structure and ground state.", "r²SCAN can give a metal moments that are too large, or that the real one lacks, and can choose the wrong order."], "caution": "The crystal's structure or ground state is in some doubt; see the notes after the results.", "structure": {"cell": {"a": 5.789, "c": 3.165}, "sites": [["W", "4g", 0.1776, 0.6776, 0], ["Mn", "2b", 0, 0, 0.5], ["B", "4h", 0.3869, 0.8869, 0.5]], "relaxed_in": "r²SCAN", "starting_structure": "a measured one from the Crystallography Open Database"}, "values": {"unscreened_plasma_energy_of_free_electrons_eV": 4.22, "least_unscreened_plasma_energy_over_polarisations_eV": 3.73, "polarisation_of_plasmon_and_onset": "across c", "lowest_plasmon_eV": null, "interband_onset_eV": null, "reflectance_percent": {"450 nm": 49, "550 nm": 53, "633 nm": 57, "650 nm": 57}, "permittivity_at_633_nm": {"ε1": 0.01, "ε2": 24}, "interband_ε2": {"0.5 eV": 70, "0.75 eV": 44, "1 eV": 42, "1.25 eV": 36, "1.5 eV": 36, "2 eV": 23, "3 eV": 16, "5 eV": 13}, "colour_CIELAB": {"L*": 78, "a*": 1, "b*": 4, "C*": 4}, "sunlight_absorbed_by_an_opaque_piece_percent": 41, "daylight_through_a_10_nm_film_percent": 21, "width_of_hyperbolic_range_eV": 0.0, "absorption_of_a_small_sphere_in_water_um2_per_um3": {"400 to 700 nm": 13, "700 to 1350 nm": 4.0}, "mean_interband_ε2_from_800_to_2500_nm": 43}, "ground_state": {"method": "r²SCAN", "program": "dft", "energy_above_hull_meV_per_atom": 0, "magnetic_order": "antiferromagnetic"}, "notes_on_the_results": {"notes": ["The free electrons' plasma energy is 4.22 eV (4.4 across c and 3.7 along c). The plasmon is given for light polarised across c, where the crystal conducts best. That polarisation's ε₁ first rises through zero at 1.24 eV, but with an ε₂ of 35 that is too damped to count as a plasmon. That polarisation has no plasmon up to 24 eV.", "For light polarised across c, the ε₂ of the transitions between bands is already over 1 at 0.3 eV, the lowest energy that is looked at, so no onset is given.", "At 633 nm, by axis, ε is 1.4 + 25i across c and −2.8 + 23i along c.", "The absorption of a small sphere of it in water has no strong, clear peak between 0.5 and 5 eV, but rises to 39 μm² per μm³ by 5 eV. The sphere's plasmon needs ε₁ near −3.5 and a small ε₂.", "From 6.73 eV to 7.34 eV, ε₁ is negative for one polarisation and positive for another, and that is the widest of several such stretches. But to count as hyperbolic it has to be larger in size than ε₂ in both, and no such range is 0.05 eV wide. Within that stretch it comes nearest at 7.08 eV, where ε is −1.5 + 8.6i across c and 0.72 + 10i along c.", "The remaining notes are on the crystal's structure and ground state.", "Learned potentials relaxed some other structures of this formula and put them higher, and DFT didn't calculate them, so one may still be lower."]}, "run_times": {"this_property": ["r²SCAN single point with independent-particle optics (10 atoms, 800 k-points, 66 empty bands, spin-polarised): 15 min on 16 vCPUs (AMD EPYC)."]}}